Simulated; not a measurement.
{"material": "amorphous SiO₂/largely crystalline HfO₂ with an oxide layer of 50% Be and 50% Ga", "family": "dipole layers between amorphous silica and largely crystalline hafnia", "design": {"dopant": "Be", "codopant": "Ga", "share": 50}, "added_cations_1e14_per_cm2": {"Be": 3.63, "Ga": 3.63}, "method": "Learned potentials made this structure. NEP89 quenched the two films, and PET-MAD relaxed them, and then, with every mass set to 25 u, melted the middle of the stack at 5000 K, held it at 3200 K for 4.5 ps, cooled it to 1400 K in 9 ps and then to 100 K, and relaxed it. r²SCAN at 500 eV (PAW, Γ point, dipole correction) then relaxed it for up to 12 steps, towards 0.12 eV/Å. Atoms tagged 0 stayed where the potentials put them, and those tagged 2 moved as one body. The undoped stacks' and crystalline oxides' values were calculated beforehand in the DFT code, with the same PAW files. A threshold shift is the vacuum step of a blank, which is the same stack with a layer of HfO₂, less this stack's.", "check_against_measurements": "This method missed its check: for six elements, differences between mean shifts were 0.32 V off, where 0.25 was allowed and predicting no change gives 0.44. That supports a large change's direction, and not its size. The other quantities are unchecked. No measured shift was compared for Be. No measured shift was compared for Ga.", "limits": "There is no silicon channel, gate metal or fixed charge, and the layer was put at the interface by hand. The potentials have no explicit long-range electrostatics. PET-MAD's energies favour large dipoles more than r²SCAN's do, so it probably exaggerates differences between layers. The slab's free faces can set its gap. The melt's height is fixed by an assumed volume for each oxide, which the added thickness mostly repeats.", "note": "This is one small glass. Its step scatters from glass to glass by 0.6 to 1.2 V, depending on the layer, so only the mean of many is a prediction. A state's shares are as the DFT code divides it among the atoms, and another division would give other shares.", "zero_of_the_shifts": "The blank only adds HfO₂ to HfO₂, which should shift nothing, yet its vacuum step lies 0.26 ± 0.05 V from that of the stack with no layer, for an unknown cause. So the zero of these shifts is unsure by about that much, and those from the blank were mostly more negative than the measured ones.", "threshold_shift_of_all_cells_V": {"mean": 0.03, "standard_error": 0.076, "cells": 126, "mean_from_the_stack_with_no_layer": 0.293}, "r2SCAN": {"vacuum_step_hafnia_less_silica_eV": -0.98, "slab_gap_eV": 3.845, "highest_filled_state_shares": {"O": 0.95, "Si": 0.0, "Hf": 0.05, "Be": 0.0, "Ga": 0.0}, "lowest_empty_state_shares": {"O": 0.54, "Si": 0.04, "Hf": 0.05, "Be": 0.02, "Ga": 0.35}, "threshold_shift_V": -0.564, "largest_force_left_eV_per_angstrom": 0.077, "dopants": {"Be": {"effective_coordination_number": 3.17, "oxygen_bond_angstrom": 1.565, "share_of_its_oxygens_on_Si": 0.58, "share_of_its_oxygens_on_Hf": 0.58}, "Ga": {"effective_coordination_number": 3.88, "oxygen_bond_angstrom": 1.856, "share_of_its_oxygens_on_Si": 0.54, "share_of_its_oxygens_on_Hf": 0.62}}, "Si_O_Si_bridges": 39, "oxygens_on_one_Si": 18, "O_O_bonds": 0}, "structure_from_the_learned_potentials": {"cell_angstrom": [10.5, 10.5, 28.0], "elements": "O Si Si Si O O O Si O O O O O O O Si O O Si Si O O Si O O Si O O Si O Si O Si O Si O O O Si O O O O O Si Si O O O Si O O O O Si O O Si O O O O O Si O Si O Si Si Si O O O O O Hf O Hf O O Hf Hf Hf Hf Hf O O O Hf O O O O Hf O Hf O O O O O O O O O O O O O Hf O Hf Hf O Hf Hf O O O O Hf Hf O O O Hf O O Hf O Hf Hf Hf O O O Hf O O O O Hf O O O O Be O Ga O Ga Ga O O O Be O O Ga Be Be O", "tags": "111010100110101011000100100011101000011111101111011010101000010100111010111121111111212121222221221212221222122122211111211122211122221122122121111111111111111111", "positions_angstrom": [[7.005, 5.036, 16.32], [5.595, 9.637, 9.862], [9.795, 6.443, 12.469], [6.634, 8.382, 7.45], [9.122, 3.898, 14.184], [3.826, 2.789, 8.765], [6.042, 9.431, 11.408], [9.465, 2.589, 8.218], [0.504, 2.255, 7.754], [8.146, 0.501, 11.549], [10.137, 7.164, 11.052], [0.215, 10.23, 7.712], [4.267, 8.754, 9.542], [9.564, 5.928, 6.031], [5.453, 0.744, 9.584], [0.152, 10.073, 6.076], [8.056, 3.26, 11.72], [5.785, 5.528, 11.679], [8.408, 1.641, 5.781], [4.251, 2.934, 7.225], [5.741, 6.997, 7.452], [10.139, 7.247, 13.789], [5.97, 5.375, 7.373], [7.142, 5.053, 6.309], [4.282, 5.999, 9.651], [5.689, 0.572, 6.043], [8.088, 7.968, 6.907], [10.138, 7.206, 8.341], [8.892, 1.924, 11.325], [1.504, 2.969, 11.232], [5.475, 4.96, 10.191], [8.391, 1.663, 7.416], [4.597, 2.052, 9.993], [6.766, 9.087, 8.892], [2.854, 0.858, 6.089], [1.548, 0.157, 5.417], [4.211, 0.313, 5.373], [1.273, 0.731, 9.944], [0.501, 6.8, 9.678], [8.316, 5.756, 12.558], [5.287, 3.362, 10.661], [5.922, 1.314, 12.5], [10.115, 1.869, 12.383], [4.683, 4.481, 6.926], [7.162, 6.652, 16.096], [3.56, 7.412, 10.175], [3.732, 7.543, 11.771], [9.317, 2.198, 9.788], [3.076, 2.492, 6.164], [7.988, 4.225, 13.004], [0.788, 5.185, 9.926], [6.43, 4.784, 8.809], [0.268, 5.009, 12.496], [9.149, 4.119, 7.821], [3.342, 8.146, 15.23], [2.651, 0.53, 7.699], [1.985, 7.469, 9.684], [9.586, 7.378, 6.808], [9.504, 0.503, 5.383], [8.792, 3.213, 5.382], [6.974, 1.133, 5.192], [3.559, 1.46, 11.084], [6.045, 9.573, 6.537], [1.963, 1.422, 11.225], [5.433, 1.809, 7.08], [8.686, 4.574, 6.328], [1.838, 0.476, 12.601], [6.81, 0.002, 12.352], [1.386, 4.557, 11.302], [1.196, 0.878, 8.333], [6.826, 3.131, 17.755], [10.424, 8.464, 5.91], [8.83, 2.207, 19.236], [6.732, 3.728, 13.926], [9.743, 0.132, 17.393], [4.169, 5.94, 12.9], [10.145, 1.348, 20.992], [3.36, 3.551, 18.574], [7.237, 0.228, 18.545], [9.718, 10.385, 14.773], [5.668, 1.385, 17.653], [10.043, 3.774, 18.6], [9.1, 0.142, 19.144], [6.438, 8.824, 18.407], [6.645, 5.127, 22.381], [1.279, 7.785, 19.075], [4.896, 9.079, 22.745], [4.791, 2.249, 19.228], [4.897, 7.711, 21.275], [0.462, 5.402, 17.523], [3.141, 3.876, 20.795], [6.645, 6.594, 20.986], [10.148, 3.876, 20.798], [10.145, 5.125, 22.384], [3.143, 1.347, 20.99], [7.864, 3.272, 15.911], [4.892, 3.829, 22.746], [1.398, 9.075, 22.747], [2.164, 9.291, 14.818], [10.144, 6.595, 20.991], [4.552, 9.1, 14.55], [1.397, 3.828, 22.758], [1.394, 1.018, 22.807], [8.395, 1.022, 22.806], [4.045, 4.006, 13.924], [8.391, 6.273, 22.804], [6.652, 3.874, 20.798], [4.896, 1.02, 22.799], [1.199, 4.284, 14.96], [4.896, 2.46, 21.274], [6.652, 9.124, 20.792], [0.859, 10.147, 16.343], [1.394, 7.71, 21.272], [1.394, 6.272, 22.805], [8.396, 7.712, 21.273], [10.066, 7.11, 18.096], [4.846, 7.89, 19.244], [9.562, 3.121, 16.792], [1.412, 1.408, 15.155], [3.334, 7.961, 16.808], [10.145, 10.372, 22.378], [3.119, 8.851, 18.576], [1.393, 2.964, 19.077], [2.712, 4.364, 16.829], [3.147, 6.596, 20.99], [6.647, 10.375, 22.377], [10.147, 9.124, 20.791], [6.909, 9.165, 16.276], [6.647, 4.962, 18.559], [2.006, 10.345, 17.871], [1.394, 2.463, 21.281], [8.397, 2.464, 21.279], [3.144, 10.372, 22.377], [8.4, 3.83, 22.756], [8.738, 5.417, 18.807], [4.721, 4.969, 18.763], [3.144, 5.124, 22.382], [6.649, 1.346, 20.987], [4.805, 10.083, 18.008], [4.897, 6.272, 22.808], [8.398, 9.078, 22.748], [2.853, 2.99, 15.303], [3.144, 9.124, 20.79], [7.032, 1.431, 15.813], [6.601, 6.922, 17.631], [6.33, 7.148, 14.816], [1.368, 4.909, 16.395], [4.001, 2.295, 16.855], [3.3, 10.452, 13.883], [4.005, 1.533, 14.289], [5.246, 2.687, 13.402], [7.959, 10.386, 15.371], [0.286, 8.164, 16.429], [2.767, 5.118, 11.813], [8.547, 8.369, 18.991], [9.911, 7.518, 15.267], [8.774, 6.93, 16.145], [7.081, 9.747, 13.782], [0.298, 0.913, 13.714], [0.086, 4.333, 13.984], [6.144, 8.719, 14.806], [3.257, 6.753, 14.477]]}, "structure_after_r2SCAN": {"cell_angstrom": [10.5, 10.5, 28.0], "elements": "O Si Si Si O O O Si O O O O O O O Si O O Si Si O O Si O O Si O O Si O Si O Si O Si O O O Si O O O O O Si Si O O O Si O O O O Si O O Si O O O O O Si O Si O Si Si Si O O O O O Hf O Hf O O Hf Hf Hf Hf Hf O O O Hf O O O O Hf O Hf O O O O O O O O O O O O O Hf O Hf Hf O Hf Hf O O O O Hf Hf O O O Hf O O Hf O Hf Hf Hf O O O Hf O O O O Hf O O O O Be O Ga O Ga Ga O O O Be O O Ga Be Be O", "tags": "111010100110101011000100100011101000011111101111011010101000010100111010111121111111212121222221221212221222122122211111211122211122221122122121111111111111111111", "positions_angstrom": [[6.935, 5.362, 16.129], [5.608, 9.718, 9.82], [9.812, 6.638, 12.361], [6.634, 8.382, 7.45], [8.979, 4.244, 14.038], [3.826, 2.789, 8.765], [6.048, 9.563, 11.365], [9.465, 2.589, 8.218], [0.504, 2.255, 7.754], [8.115, 0.727, 11.536], [10.249, 7.347, 10.975], [0.215, 10.23, 7.712], [4.28, 8.86, 9.456], [9.564, 5.928, 6.031], [5.507, 0.833, 9.555], [0.152, 10.073, 6.076], [7.966, 3.517, 11.567], [5.816, 5.624, 11.646], [8.408, 1.641, 5.781], [4.251, 2.934, 7.225], [5.741, 6.997, 7.452], [10.137, 7.427, 13.691], [5.97, 5.375, 7.373], [7.142, 5.053, 6.309], [4.303, 6.079, 9.612], [5.689, 0.572, 6.043], [8.088, 7.968, 6.907], [10.138, 7.206, 8.341], [8.827, 2.165, 11.31], [1.549, 3.097, 11.21], [5.466, 5.033, 10.179], [8.391, 1.663, 7.416], [4.604, 2.096, 10.008], [6.766, 9.087, 8.892], [2.854, 0.858, 6.089], [1.548, 0.157, 5.417], [4.211, 0.313, 5.373], [1.228, 0.797, 9.936], [0.567, 6.88, 9.625], [8.298, 6.033, 12.35], [5.184, 3.459, 10.692], [5.843, 1.492, 12.395], [9.999, 2.226, 12.416], [4.683, 4.481, 6.926], [7.056, 6.976, 15.924], [3.589, 7.511, 10.089], [3.763, 7.691, 11.675], [9.331, 2.287, 9.788], [3.076, 2.492, 6.164], [7.86, 4.532, 12.824], [0.842, 5.275, 9.865], [6.43, 4.784, 8.809], [0.233, 5.17, 12.387], [9.149, 4.119, 7.821], [3.242, 8.412, 15.097], [2.651, 0.53, 7.699], [2.038, 7.558, 9.557], [9.586, 7.378, 6.808], [9.504, 0.503, 5.383], [8.792, 3.213, 5.382], [6.974, 1.133, 5.192], [3.536, 1.445, 11.029], [6.045, 9.573, 6.537], [1.944, 1.537, 11.168], [5.433, 1.809, 7.08], [8.686, 4.574, 6.328], [1.716, 0.656, 12.543], [6.76, 0.199, 12.271], [1.411, 4.695, 11.27], [1.196, 0.878, 8.333], [6.721, 3.474, 17.567], [10.424, 8.464, 5.91], [8.722, 2.586, 19.054], [6.633, 3.973, 13.757], [9.699, 0.463, 17.304], [4.181, 6.158, 12.881], [10.05, 1.766, 20.803], [3.272, 3.925, 18.387], [7.144, 0.58, 18.339], [9.613, 10.635, 14.678], [5.566, 1.729, 17.5], [9.951, 4.122, 18.394], [8.98, 0.52, 19.012], [6.354, 9.162, 18.216], [6.55, 5.544, 22.191], [1.188, 8.15, 18.905], [4.801, 9.496, 22.556], [4.698, 2.622, 19.052], [4.801, 8.129, 21.085], [0.369, 5.75, 17.319], [3.046, 4.294, 20.606], [6.55, 7.012, 20.797], [10.053, 4.294, 20.608], [10.049, 5.543, 22.194], [3.048, 1.765, 20.8], [7.756, 3.581, 15.74], [4.797, 4.247, 22.556], [1.302, 9.493, 22.557], [2.063, 9.546, 14.699], [10.049, 7.013, 20.801], [4.452, 9.374, 14.407], [1.302, 4.246, 22.568], [1.299, 1.436, 22.618], [8.3, 1.44, 22.617], [4.014, 4.262, 13.853], [8.296, 6.691, 22.615], [6.557, 4.292, 20.608], [4.801, 1.438, 22.61], [1.088, 4.52, 14.826], [4.8, 2.878, 21.084], [6.557, 9.542, 20.602], [0.782, 10.446, 16.223], [1.299, 8.128, 21.083], [1.299, 6.69, 22.615], [8.3, 8.13, 21.083], [9.97, 7.446, 17.944], [4.769, 8.248, 19.066], [9.463, 3.438, 16.601], [1.32, 1.673, 15.049], [3.268, 8.242, 16.671], [10.05, 10.79, 22.188], [3.046, 9.182, 18.408], [1.298, 3.34, 18.891], [2.648, 4.728, 16.641], [3.052, 7.014, 20.801], [6.552, 10.793, 22.187], [10.052, 9.542, 20.601], [6.795, 9.433, 16.126], [6.556, 5.308, 18.379], [1.975, 10.687, 17.693], [1.299, 2.881, 21.092], [8.302, 2.882, 21.09], [3.049, 10.789, 22.187], [8.305, 4.248, 22.567], [8.65, 5.754, 18.617], [4.639, 5.326, 18.576], [3.049, 5.542, 22.192], [6.553, 1.764, 20.798], [4.719, 10.418, 17.813], [4.802, 6.69, 22.618], [8.303, 9.496, 22.558], [2.754, 3.281, 15.167], [3.049, 9.541, 20.6], [6.925, 1.725, 15.646], [6.492, 7.242, 17.456], [6.188, 7.417, 14.636], [1.289, 5.235, 16.21], [3.894, 2.617, 16.695], [3.202, 10.702, 13.77], [3.866, 1.813, 14.101], [5.169, 2.906, 13.26], [7.856, 10.671, 15.265], [0.198, 8.473, 16.291], [2.768, 5.3, 11.786], [8.444, 8.712, 18.831], [9.843, 7.803, 15.132], [8.653, 7.302, 15.977], [7.018, 9.97, 13.698], [0.204, 1.156, 13.636], [-0.034, 4.544, 13.861], [6.04, 8.998, 14.646], [3.154, 7.017, 14.346]]}, "run_times": ["melt and quench of 2 cells with the learned potential PET-MAD, 64 runs (162 atoms): 2,162 to 5,181 s each on 4 vCPUs (AMD EPYC, Intel Xeon).", "r²SCAN relaxation, 127 runs (162 atoms): 99 to 544 s each on 16 vCPUs (AMD EPYC, Intel Xeon).", "HSE06 single point, 4 runs (162 atoms): 390 to 727 s each on 16 vCPUs (AMD EPYC, Intel Xeon)."]}